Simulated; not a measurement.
{"formula": "LaY2Al", "space_group": "Immm", "property": "optical response and colour of a metal", "method": {"name": "r²SCAN", "program": "dft", "known_error": "In our tests on 21 metals, its reflectance near 633 nm missed the measured one by 4 percentage points in the median, but by 19 to 28 in copper, TiN and AuAl₂, and in an earlier test by 38 in VN."}, "notes": ["The spectrum is that of independent particles, without local fields or spin–orbit coupling. The free electrons' damping isn't calculated, but taken as 0.1 eV. The transitions between bands are smeared by 0.1 eV, and their lifetimes, which would smooth peaks and dips, are left out.", "A reflectance is a flat surface's at normal incidence, and the colour is that of its mirror reflection in daylight. They and ε are means over polarisations. The film is free-standing and has that mean ε, and the sunlight is AM1.5G. The sphere is far smaller than the wavelength, and a value for a range is a mean over photon energy. The dip is the lowest clear local minimum from 390 to 750 nm, and its place is only rough.", "r²SCAN misplaces the f levels of La, so the transitions from or to them are unreliable.", "The lowest plasmon is taken as the first energy at which ε₁ rises through zero with an ε₂ under 2, or under 5 if that zero is sharp. The strongest peak of energy loss can lie far higher. Over 8 eV ε₁ often grazes zero, so the plasmon can be many eV wide, and another zero could have counted. Its energy hasn't been tested against measurement."], "caution": "The crystal's structure or ground state is in some doubt; see the notes after the results.", "structure": {"cell": {"a": 3.823, "b": 5.541, "c": 11.426}, "sites": [["La", "2a", 0, 0, 0], ["Y", "4j", 0.5, 0, 0.2877], ["Al", "2c", 0.5, 0.5, 0]], "relaxed_in": "r²SCAN", "starting_structure": "a calculated one from the Alexandria database"}, "values": {"unscreened_plasma_energy_of_free_electrons_eV": 3.2, "least_unscreened_plasma_energy_over_polarisations_eV": 2.88, "polarisation_of_plasmon_and_onset": "along a", "lowest_plasmon_eV": 11.67, "interband_onset_eV": null, "reflectance_percent": {"450 nm": 57, "550 nm": 57, "633 nm": 57, "650 nm": 57}, "permittivity_at_633_nm": {"ε1": -2.5, "ε2": 22}, "dip_in_reflectance": {"wavelength_nm": 390, "reflectance_percent": 54}, "interband_ε2": {"0.5 eV": 46, "0.75 eV": 28, "1 eV": 28, "1.25 eV": 38, "1.5 eV": 27, "2 eV": 22, "3 eV": 12, "5 eV": 4.2}, "plasmonic_quality_−ε1/ε2_at_633_nm": 0.11, "colour_CIELAB": {"L*": 80, "a*": 1, "b*": 0, "C*": 1}, "sunlight_absorbed_by_an_opaque_piece_percent": 41, "daylight_through_a_10_nm_film_percent": 23, "width_of_hyperbolic_range_eV": 0.0, "absorption_of_a_small_sphere_in_water_um2_per_um3": {"400 to 700 nm": 17, "700 to 1350 nm": 4.9}, "mean_interband_ε2_from_800_to_2500_nm": 32}, "ground_state": {"method": "r²SCAN", "program": "dft", "energy_above_hull_meV_per_atom": 63, "magnetic_order": "none"}, "notes_on_the_results": {"notes": ["The free electrons' plasma energy is 3.20 eV (3.7 along a, 2.9 along b and 2.9 along c). The plasmon is given for light polarised along a, where the crystal conducts best. That polarisation's ε₁ first rises through zero at 0.69 eV, but with an ε₂ of 24 that is too damped to count as a plasmon. The lowest zero that is sharp, or has little loss, is the plasmon at 11.67 eV.", "Up to 8 eV, the mean ε₂ of the transitions between bands has a local peak of 38 at 1.2 eV. For light polarised along a, the ε₂ of the transitions between bands is already over 1 at 0.3 eV, the lowest energy that is looked at, so no onset is given. A clear window, in which it stays under 1 just above the plasmon, is looked for only where the plasmon lies under 5 eV.", "At 633 nm, depending on the polarisation, it reflects 56% along a, 58% along b and 59% along c, a contrast of 4 points by the unrounded values.", "The absorption of a small sphere of it in water has no strong, clear peak between 0.5 and 5 eV, but rises to 108 μm² per μm³ by 5 eV. The sphere's plasmon needs ε₁ near −3.5 and a small ε₂.", "From 1.72 eV to 1.92 eV, ε₁ is negative for one polarisation and positive for another, and that is the widest of several such stretches. But to count as hyperbolic it has to be larger in size than ε₂ in both, and no such range is 0.05 eV wide. Within that stretch it comes nearest at 1.84 eV, where ε is −2.7 + 18i along a, −2.0 + 23i along b and 2.2 + 23i along c.", "The remaining notes are on the crystal's structure and ground state.", "Another structure of this formula, one from Alexandria in space group P4/mmm, lies 17 meV per atom below the crystal."]}, "run_times": {"this_property": ["r²SCAN single point with independent-particle optics (4 atoms, 480 k-points, 240-point k-mesh for the optics, 75 bands, k·p interpolation between the k-points): 38 s on 4 vCPUs (Intel Xeon)."]}}